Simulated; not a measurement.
{"formula": "C12H10N2O", "space_group": "Pc", "property": "spin–orbit splittings at the band edges", "method": {"name": "r²SCAN with spin–orbit coupling", "program": "dft", "known_error": "In our tests on 11 semiconductors with no atom heavier than tellurium, r²SCAN's split-off energies were typically 5% under the measured ones (in Carrier and Wei, arXiv:cond-mat/0403409), while its gaps are usually too narrow, and its spin splittings have had only one test against measurement (Sakano et al., arXiv:1205.3005)."}, "notes": ["The bands, and so the gap, were made self-consistent with spin–orbit coupling, with no atom moved.", "The remaining notes are on the crystal's structure and ground state.", "In a crystal of molecules, the gap in r²SCAN+rVV10 was typically 35 to 45% narrower than by G₀W₀ in our tests."], "values": {"r²SCAN_gap_without_the_coupling_eV": 2.81, "r²SCAN_gap_with_the_coupling_eV": 2.81, "valence_top_at": "Γ", "conduction_bottom_at": "Γ", "valence_spin_splitting_meV": 0, "valence_spin_splitting_coefficient_α_eV_Å": "under 0.05", "conduction_spin_splitting_meV": 0, "conduction_spin_splitting_coefficient_α_eV_Å": "under 0.05"}, "structure": {"cell": {"a": 5.532, "b": 6.179, "c": 14.046, "beta": 106.81}, "sites": [["C", "2a", 0, 0.012, 0], ["C", "2a", 0.0102, 0.1306, 0.2566], ["C", "2a", 0.0751, 0.3524, 0.9336], ["C", "2a", 0.103, 0.1764, 0.5665], ["C", "2a", 0.1683, 0.1729, 0.9917], ["C", "2a", 0.1969, 0.4551, 0.2122], ["C", "2a", 0.2184, 0.2636, 0.2661], ["C", "2a", 0.6673, 0.1874, 0.8938], ["C", "2a", 0.751, 0.3851, 0.1415], ["C", "2a", 0.7758, 0.1927, 0.1941], ["C", "2a", 0.8191, 0.3601, 0.8833], ["C", "2a", 0.9618, 0.4842, 0.6488], ["H", "2a", 0.0291, -0.0209, 0.2969], ["H", "2a", 0.1988, 0.4841, 0.9271], ["H", "2a", 0.3663, 0.1522, 0.0303], ["H", "2a", 0.3592, 0.4439, 0.7175], ["H", "2a", 0.4008, 0.2179, 0.3159], ["H", "2a", 0.4674, 0.1863, 0.8537], ["H", "2a", 0.5689, 0.4383, 0.0945], ["H", "2a", 0.6128, 0.089, 0.1858], ["H", "2a", 0.7399, 0.4967, 0.8362], ["H", "2a", 0.7434, 0.2482, 0.5588], ["O", "2a", 0.3318, 0.2122, 0.5951], ["N", "2a", 0.7531, 0.0172, 0.9523], ["N", "2a", 0.9246, 0.2965, 0.5907]], "relaxed_in": "r²SCAN+rVV10", "starting_structure": "a measured one from the Crystallography Open Database"}, "ground_state": {"method": "r²SCAN+rVV10", "program": "dft", "energy_above_hull_meV_per_atom": 187, "magnetic_order": "none"}, "notes_on_the_results": {"notes": ["Without the coupling, neither edge is a threefold level that lies clear of the other bands, so no split-off energy is given.", "Spins at the valence edge: the band's two branches lie within 1 meV of each other. Near Γ they have no splitting that is linear in k, or one with a coefficient under 0.05 eV Å.", "Spins at the conduction edge: the band's two branches lie within 1 meV of each other. Near Γ they have no splitting that is linear in k, or one with a coefficient under 0.05 eV Å.", "The remaining notes are on the crystal's structure and ground state.", "Its volume ends 8% smaller than in the measured structure from which it began. The calculation leaves out thermal and zero-point expansion."]}, "run_times": {"this_property": ["r²SCAN single point, 2 runs (50 atoms): 7 s (24 k-points) and 11 s (80 k-points) on 16 vCPUs (AMD EPYC).", "r²SCAN single point with band energies, 2 runs (50 atoms, 24 k-points): 8 s (bands at 5 k-points) and 26 s (bands at 75 k-points) on 16 vCPUs (AMD EPYC).", "r²SCAN+SOC single point with band energies (50 atoms, 24 k-points, with a search for the band edges over many further k-points): 77 s on 16 vCPUs (AMD EPYC).", "Together these used 34 vCPU-minutes."]}}